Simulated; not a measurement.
{"formula": "La2Ru3Zn", "space_group": "R-3m", "property": "altermagnetism and spin splitting", "method": {"name": "r²SCAN", "program": "dft", "known_error": "Its classing of a given order agreed with a second analysis for all 137 antiferromagnets in our tests, so it is as sure as the calculated order and structure."}, "notes": ["The remaining notes are on the crystal's structure and ground state.", "r²SCAN can give a metal moments that are too large, or that the real one lacks, and can choose the wrong order."], "caution": "The crystal's structure or ground state is in some doubt; see the notes after the results.", "structure": {"cell": {"a": 5.471, "c": 13.18}, "sites": [["La", "6c", 0, 0, 0.3776], ["Ru", "9d", 0.5, 0, 0.5], ["Zn", "3a", 0, 0, 0]], "relaxed_in": "r²SCAN", "starting_structure": "a calculated one from the Alexandria database"}, "values": {"is_altermagnet": false, "largest_spin_moment_within_a_sphere_μB": 0.78}, "ground_state": {"method": "r²SCAN", "program": "dft", "energy_above_hull_meV_per_atom": 44, "magnetic_order": "antiferromagnetic", "kind_of_order_is_decided_in_this_method": false}, "notes_on_the_results": {"notes": ["In the calculated order, spins are parallel out to 2.74 Å, and opposed in all of the Ru–Ru pairs at 4.67 Å and in none at 4.74 Å. The real crystal's pattern can be another.", "It isn't an altermagnet, since a translation takes one spin's atoms to the other's, which makes the two spins' bands the same at every k-point. None of the orders that were searched is one.", "The remaining notes are on the crystal's structure and ground state.", "The magnetic order is undecided, since the lowest states are too close to rank with confidence.", "The ground state leaves out spin–orbit coupling, which is strong on Ru, and can change or remove the moments, and with them the order and any gap."]}}